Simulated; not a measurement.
{"formula": "KH5", "space_group": "Imm2", "property": "band gap", "method": {"name": "HSE06, without phonons or spin–orbit coupling, but for the values that name the coupling", "program": "dft", "known_error": "In our tests on crystals other than halides to which it gave 4 to 6 eV, HSE06 missed 14 measured band gaps by 0.4 eV on average, nearly always too narrow, and 28 edges of absorption by as much, either way."}, "notes": ["HSE06's band edges were sought on its k-mesh, at points where the ground state's bands lie at or near their edges, and where its own levels pointed to a narrower gap. So a place that symmetry doesn't fix is usually taken from those bands, and is only rough.", "Coordinates of k are in the reciprocal axes of the conventional cell."], "structure": {"cell": {"a": 4.944, "b": 5.065, "c": 5.642}, "sites": [["K", "2a", 0, 0, 0], ["H", "2b", 0, 0.5, 0.1843], ["H", "2b", 0, 0.5, 0.3181], ["H", "2b", 0, 0.5, 0.7767], ["H", "4c", 0.0762, 0, 0.4762]], "relaxed_in": "r²SCAN", "starting_structure": "a calculated one from the Alexandria database"}, "values": {"band_gap_eV": 4.06, "gap_type": "indirect", "valence_top_at": "Γ", "conduction_bottom_at": "near k = (0.21, 0.75, 0)", "least_direct_gap_eV": 4.51, "least_direct_gap_at": "near k = (0.17, 0.73, 0)", "band_gap_with_spin_orbit_eV": 4.06}, "ground_state": {"method": "r²SCAN", "program": "dft", "energy_above_hull_meV_per_atom": 47, "band_gap_eV": 3.45, "magnetic_order": "none"}, "notes_on_the_results": {"notes": ["Spin–orbit coupling doesn't change the gap in r²SCAN on this structure, and so is taken not to change HSE06's.", "The remaining notes are on the crystal's structure and ground state.", "The crystal's relaxation began in space group Cm with 6 atoms in the primitive cell, and ended within 0.03 Å of the higher symmetry of space group Imm2."]}, "run_times": {"this_property": ["HSE06 single point with band energies (6 atoms, 4×4×4 k-mesh, bands at 4 k-points): 6 s on 16 vCPUs (Intel Xeon).", "r²SCAN+SOC single point with band energies (6 atoms, 5×5×5 k-mesh, with a search for the band edges over many further k-points): 9 s on 16 vCPUs (Intel Xeon).", "Together these used 4.0 vCPU-minutes.", "Of these, the runs added for a study of the band edges with spin–orbit coupling (methods run: r²SCAN+SOC) used 2.4 vCPU-minutes.", "A calculation may also rest on runs that weren't added for it."]}}